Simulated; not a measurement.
{"formula": "Ca3Pt4Zn7", "space_group": "C2/m", "property": "Bader charges", "method": {"name": "r²SCAN, with Bader's analysis of the density", "program": "our DFT code", "known_error": "In our tests on over 100 crystals, our DFT code's and VASP's mean charges of an element differed by 0.01 e in the median, and by about 0.3 e at most, in perchlorates, where our DFT code's match a calculation with all the electrons."}, "notes": ["Sites are numbered by element in the order of the structure's list, and are given only where an element's atoms differ by 0.05 e or more.", "A Bader charge is not an oxidation state: in a salt it's usually smaller, and in an alloy it also counts how the atoms share the space.", "Our own script averages the atoms' charges, and gives any maximum of the density on a bond between two like atoms of a non-metal or metalloid to those atoms.", "Electrons between the atoms, as in an electride, count as an atom's unless the density has a maximum there.", "The values leave out spin–orbit coupling."], "values": {"mean_charges_e": {"Ca": 1.42, "Pt": -1.38, "Zn": 0.18}, "charges_of_unlike_sites_e": {"Pt1": -1.33, "Pt2": -1.42, "Zn1": 0.04, "Zn2": 0.19, "Zn3": 0.24, "Zn4": 0.18}, "mean_basin_volumes_Å3": {"Ca": 13.1, "Pt": 26.5, "Zn": 15.5}}, "structure": {"cell": {"a": 15.493, "b": 4.287, "c": 9.301, "beta": 124.72}, "sites": [["Ca", "2a", 0, 0, 0], ["Ca", "4i", 0.3017, 0, 0.2973], ["Pt", "4i", 0.1158, 0, 0.8292], ["Pt", "4i", 0.3337, 0, 0.7085], ["Zn", "2c", 0, 0, 0.5], ["Zn", "4i", 0.1445, 0, 0.4185], ["Zn", "4i", 0.3209, 0, 0.974], ["Zn", "4i", 0.4981, 0, 0.7112]], "relaxed_in": "r²SCAN", "starting_structure": "a calculated one from the Alexandria database"}, "ground_state": {"method": "r²SCAN", "program": "our DFT code", "energy_above_hull_meV_per_atom": 27, "magnetic_order": "none"}, "run_times": {"this_property": ["Our DFT code, r²SCAN single point with Bader charges (14 atoms, 400 k-points): 25 s on 16 vCPUs (AMD EPYC)."]}}